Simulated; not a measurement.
{"film": "TiSi2", "face": "C54-TiSi₂(131)", "precursor": "Ti(CH3CH(CH3)O)4", "co_reactants": ["SiH3N(CH3)2"], "about": "A calculated cycle of thermal atomic layer deposition (ALD), in growth on one face of the film itself, so it says nothing of nucleation on another material. Its values are calculated, and use a measurement only where they say so. The precursor and the process may never have been tried, and volatility wasn't calculated. * marks an adsorbed species, (g) a gas and (s) a solid. Formulas show which atoms are joined, and no multiple bonds.", "caveat": "In rev-vdW-DF2's tests of this slab with Cl, CO and an adatom, a finer k-mesh than the energies' moved an energy of adsorption by up to 0.01 eV (0.8%), a wider cell (where the site was the same) by 0.008 eV (0.5%), and more held layers by 0.01 eV (0.7%), where the percentages are of those energies' mean size. By rev-vdW-DF2's static energies this ending would take up more Si even at the film's Si-poor limit, so a lone fragment here binds to a face that would probably be partly covered. The film is taken to be this form of the crystal, though it may grow in another, or be amorphous.", "series": ["Thermal ALD on C54-TiSi₂(131) with SiH3N(CH3)2, in which the metal's precursor changes", "Thermal ALD on C54-TiSi₂(131) from Ti(CH3CH(CH3)O)4, in which the co-reactant changes", "Thermal ALD from Ti(CH3CH(CH3)O)4 and SiH3N(CH3)2, in which the film or its face changes"], "conditions": "Ti(CH3CH(CH3)O)4 at 10 Pa for 2 s, then SiH3N(CH3)2 at 100 Pa for 10 s, each followed by 5 s in vacuum.", "method": {"slab": "The slab was cut from the crystal at rev-vdW-DF2's lattice (a = 4.805, b = 8.267, c = 8.541 Å), and is 7.5 Å thick, with its lowest 50% of atoms held and Si and Ti outermost. In rev-vdW-DF2 its surface energy is 10% above that of the lowest face that was tried, (111), at chemical potentials midway between those of the film's equilibria with its two neighbouring solids.", "dft": "Plane-wave PAW DFT in our DFT code. Each adsorbed fragment and each step was calculated alone on a slab about 11 to 14 Å wide. Learned potentials proposed poses and paths, and rev-vdW-DF2 gave the structures and the adsorbates' harmonic vibrations. r²SCAN+rVV10, optB88-vdW and RPBE are single points on those. optB88-vdW is close kin to rev-vdW-DF2, so their agreement shows little. RPBE has no dispersion, and can leave a molecule unbound on those structures, which acts as a false barrier to its landing, so its kinetics means little for bulky precursors.", "network": "The steps were listed by rule: the loss of each ligand, the scissions of small fragments, chosen transfers of H and of ligands, and the ways to volatile products. A step outside that list may be faster. A metal complex or silane that any of our cycles doses is taken only in the pose in which it lands, even where a step makes it on the face. Some have a form that is lower by 0.2 to about 2 eV, so such a step can be far too slow. A larger ligand breaks down only by the one or two routes that a rough search with the learned potential PET-MAD found easiest, and takes H in one order. That choice matters: for one Ru precursor, adding other cycles' carbon fragments cut the growth 7 to 600 times, and the precursor's own deposition thousands of times.", "rates": "Harmonic transition-state theory, on the adsorbates' own modes less a saddle's lowest, with those under 50 cm⁻¹ raised to that, and ideal gases with their full entropy. There's no tunnelling, and equivalent paths count once. Diffusion and a molecule's landing in its adsorbed state are assumed to have no barrier. An atom joins or leaves a solid, with no barrier, as a bare adatom. On a flat face a lone one usually lies well above the solid, so the last ligand may leave more easily at a real step or island. A metal atom can also do so with one of the face's O, as at a kink, and in a further run with one halogen. Either can give etching, which may or may not be real. Where DFT's layers of a compound film's own elements, or of Al or Zn, gather into islands, atoms also pass straight between those and the solids, which can speed etching as well as growth, though a step's values are a lone adatom's. Other atoms first have to leave theirs.", "simulation": "Our own mean-field rate equations, with 15 sites a nm² and nothing fitted to measurements, ran from the clean face for up to 100 cycles. Residues can go on building up for thousands, so even a growth that isn't marked as still changing may later fall, or stop. By-products never return, one with a metal, Si or B but no C or H leaves no faster than its vapour pressure in that functional allows (where it isn't also a reactant, and the calculated solids and 100 Pa of O2 can make it up; RPBE's is often many powers of ten above the others', and can give false etching), and the face keeps its structure. In a cycle, residues stay on top and block the face, and a solid that their chemical potentials favour is only noted. The precursor was also run by itself, on the steps that all its cycles on this face share, and once more with its metal's carbides, nitrides, oxides and phosphides free to grow and one atomic layer of the film within reach. Any carbon of its own can also become graphite, with no barrier, in a third such run, and in no other. In those three its own O, and its N except on a nitride, are crowded as its other fragments are. No other solid has a surface of its own, so the model can miss the growth of an oxide that ends a real window. The cycles ended sooner only where they repeated exactly, or were very slow to integrate. Any others are marked as still changing if their deposit varied by over 5% plus 0.005 atoms a nm² in the last 30, unless they swing. A swing's mean can depend on the time steps. The metal and each calculated compound of the film's two elements can grow, with no barrier to nucleation or to mixing, though a bare metal atom reaches a compound only through its pure solid, and one atomic layer of the earlier film can react in each cycle, or in the whole of a reactant's run by itself. Many windows rest on that depth. Si or B that nothing takes up stays adsorbed, so its dose limits itself by assumption. Bare foreign adatoms that are under 1e-20 a site name no solid, unless the face also holds islands of them, or bare carbon chains.", "crowding": "A fragment's binding weakens as in DFT's layers of it, or of one with the same two or more atoms other than H, and steeply beyond the densest, which a small cell can make too sharp for a large ligand. Any other, and NH3, is raised by the layer's spreading pressure times its van der Waals footprint, and if it's volatile by at most its binding. Any attraction in DFT's layers is left out, unless single atoms gather into islands. A gas with a calculated vapour pressure counts as volatile above 1e-4 Pa, a sharp switch that can itself start or stop the growth. Only this cycle's own layers lend their curves, so another cycle on this face may crowd the same fragment differently. A molecule that may lie on top of the layer takes almost no room, so one that evaporates slowly can pile up past a layer. A metal complex's saddle is raised as its reactants are, and any other by the mean of its two sides. There are no hydrogen bonds between unlike species, so NH3 and H2O are hindered too much. In 5678 of our rev-vdW-DF2 calculations of a fragment or a saddle in a layer of another, made after this rule was chosen, the mean rise was 0.52 eV, and 0.80 eV by this rule, whose mean error was 0.50 eV (77% of the rises' mean size). 40% of those layers were of O, CO, Cl or F, and 75% on pure metals. A full layer can jam, since a step's products need their whole size in it, which can give a false lack of growth. Growth can be very sensitive to those sizes: making one residue 7% smaller cut one cycle's a hundredfold, and giving fragments that differ only in H their own sizes, in place of one, moved some onsets by over 200 K, in several functionals alike. The model also assumes that H crowds only H, that bare metal atoms crowd only each other, that a co-reactant's own O, N, halogen, Si, B, Al or Zn species crowd only each other (but for O beside a halide or oxide precursor), and that all the rest crowd each other. In DFT's layers those groups do crowd each other. The assumption stands in for a real layer's defects and for reactions on top of it, so the groups' amounts can add up to more than a real face holds. One further run has a single group. Where a layer was calculated in two cells, and its lone fragment binds more strongly in the wider one than in the narrower, that gain is left out, as is any smaller repulsion."}, "checks_against_measurements": ["This model missed our pass mark against published processes (70% of each outcome right, and temperatures within 50 K, better than guessing their median and 75% in order). So did an earlier version, whose cases guided its changes. It ran at its own doses, on flat faces, and is fitted to no case, but wasn't built blind to any. Growth counted, self-limited or not, at any temperature that the paper tried, unless one foreign solid stayed favoured. The figures are rev-vdW-DF2's. Its new cases are too few for a pass. Of 6 processes that grew the metal, it grew it in 3, but all of those are just old cases with one more dose. In 6 that grew an oxide or a nitride, it grew no metal, but nothing else either. For 7 precursors, its temperatures of decomposition were a mean 219 K from the published ones (42% of the absolute temperature; +162 K with its sign), or 120 K (23%; +40 K) if their carbon can become graphite, against 85 K for guessing their median. Many of the published ones are only upper bounds, and one is disputed. On the old cases, which are no test of the changes, it grew the metal in 19 of the 24 that did (RPBE in 4, and rev-vdW-DF2 in 2 if every adsorbate crowds every other), and wrongly in 3 of the 11 that didn't. It was off by 78 K (16%; +58 K) in 18 lowest reported temperatures of growth, against 47 K for guessing, and by 267 K (50%; +255 K) in 8 of decomposition, or 126 K (24%; +37 K) with graphite, against 86 K. Temperatures outside 50 to 650 °C count as those ends, and without graphite 9 of the 15 precursors didn't decompose below 650 °C. Most of the processes that grew the metal burn the ligands of Ru, Rh or Ir, and none confirms the model's growth from a chloride, or of a silicide or an aluminide.", "The model also missed our pass mark on published processes for Co, Cu, Ni, Pt, W and four nitrides, with no silicide or aluminide among them. They were listed beforehand, but the model was then changed after runs on closely related cycles, and a few weren't calculated. In rev-vdW-DF2 it grew the metal in 13 of 15 that did (7 if every adsorbate crowds every other, and 4 in RPBE), though two of those were only a Cu precursor's own decomposition. The count stayed at 13 until more of nitrogen's steps were added, which made it 14, but that came after these results had been seen, so the gain is no test. It grew the metal in just 2 of 12 more that had been set aside as poorer tests. It grew a conducting nitride in 2 of 10 that did, and only from 450 °C. Of 28 that gave an oxide, another nitride or nothing, it wrongly grew the conductor in 11 (4 with that crowding), and nothing in 14. With O₂ or O₃ as the only co-reactant, all 12 processes of Co, Cu, Ni and W really gave oxides, but it gave the metal in 7. It was off by a mean 122 K (23% of the absolute temperature; +89 K with its sign) in 11 lowest reported temperatures of growth, most of all on the nitrides, against 79 K for guessing their median. In 11 temperatures of decomposition, many only bounds and none on Cu or Ni, it was off by 264 K (51%; +264 K), or 135 K (26%; +84 K) with graphite, against 66 K. Those figures count as 650 °C the 2 that didn't grow below that, and the 7 that didn't decompose (1 with graphite).", "Against the tabulated enthalpies of 26 whole reactions of 12 precursors (halides, carbonyls and RuO₄), for each molecule of precursor, the mean absolute error was 1.57 eV (47% of the mean size) in rev-vdW-DF2, 1.59 (47%) in r²SCAN+rVV10, 1.94 (57%) in optB88-vdW and 1.76 (52%) in RPBE. Every one was too far uphill in every method, so the methods' spread doesn't show this error. VASP repeated three of them in all but RPBE, and was a further 0.05 to 0.36 eV uphill (2% to 13% of the error). In rev-vdW-DF2, 93 differences between them of over 0.3 eV (5.1 on average) were 15% off, and 95% had the right sign. So rev-vdW-DF2 missed our pass mark (0.5 eV and 15%). For 3 that burn two precursors' ligands, the mean absolute error was 5.53 eV (8.9% of the mean size) in rev-vdW-DF2, 4.46 (7.1%) in r²SCAN+rVV10, 5.67 (9.1%) in optB88-vdW and 4.88 (7.8%) in RPBE. So rev-vdW-DF2 missed our pass mark (the same).", "Against 15 barriers of small molecules on Ru, Rh, Ir and NiAl, derived from measurements (three are those of functionals that match molecular beams, one of them RPBE), the mean absolute error was 0.41 eV (46% of the mean size) in rev-vdW-DF2, 0.50 (55%) in r²SCAN+rVV10, 0.35 (39%) in optB88-vdW and 0.16 (18%) in RPBE. On average rev-vdW-DF2 put the 7 from the gas 0.56 eV (77%) too low, the 5 splittings on the surface 0.29 eV (31%) too low and the 3 recombinations 0.28 eV (22%) too high. In rev-vdW-DF2, 29 differences between them of over 0.2 eV (0.87 on average) were 58% off, and 86% had the right sign. So rev-vdW-DF2 missed our pass mark (0.2 eV and 25%, with differences under 50% off and 85% right in sign). RPBE met it. Trends between faces are barely tested. No measured case had a halogen, a precursor or a large ligand, or was on Mo or a silicide.", "Against 9 binding energies of H, O and small molecules on Ru, Rh and Ir, derived from measurements, the mean absolute error was 0.33 eV (29% of the mean size) in rev-vdW-DF2, 0.49 (43%) in r²SCAN+rVV10, 0.33 (29%) in optB88-vdW and 0.29 (25%) in RPBE. In rev-vdW-DF2, all of them were too strong. RPBE's error is mostly that of NH₃ and two alkanes, which it binds too weakly or not at all. In rev-vdW-DF2, 7 differences between them of over 0.2 eV (0.61 on average) were 25% off, and 100% had the right sign. So rev-vdW-DF2 missed our pass mark (0.2 eV and 25%, with differences under 50% off and 85% right in sign). Trends between faces are barely tested. No measured case had a halogen, a precursor or a large ligand, or was on Mo or a compound."], "this_network": {"fragments": 95, "steps": {"with a saddle": 150, "with no saddle on their lowest proposed path": 3}, "layers": 21}, "how_steps_are_given": "Each functional's list is the reaction energy and the barrier (electronic, in eV), and log10 of the rate constant per second at 200, 300 and 400 °C. All are for the bare face, and count from reactants that lie apart, so crowding changes them. A rate is the constant times each reactant's coverage, and a landing's is for one site at its dose's pressure. The bonds and the prefactor are rev-vdW-DF2's, and the prefactor goes with the electronic barrier at 300 °C. The lists of fastest steps rank only scissions, chosen transfers and desorption, and not additions or most other reverse steps, which may be faster.", "cycle": {"simulation": "rev-vdW-DF2's at 400 °C", "outcome": "no growth of TiSi2, with solid SiC favoured", "route": "A closed route for one unit of film, which doesn't run at any useful rate. It's pieced together from the commonest steps in any of that simulation's cycles, with a preference for taking up a co-reactant and for ordinary by-products.", "net": {"reaction": "Ti(CH3CH(CH3)O)4(g) + 2 SiH3N(CH3)2(g) → TiSi2(s) + 4 CH3C(CH3)O(g) + 2 CH3NCH2(g) + 6 H2(g)", "electronic energy, and free energy at 200, 300 and 400 °C with each gas at 1 bar, in eV": {"rev-vdW-DF2": [8.12, 0.93, -0.32, -1.58], "r²SCAN+rVV10": [9.09, 1.9, 0.65, -0.61], "optB88-vdW": [8.7, 1.51, 0.26, -1.0], "RPBE": [6.77, -0.42, -1.67, -2.93]}, "agreement": "The functionals disagree on the sign at 300 °C, where they differ by up to 2.32 eV, or 320% of its mean size.", "by_other_methods": {"about": "Enthalpy at 298 K, partly from measurement. The gases and the solid's free atoms are in each method, in Gaussians, with rev-vdW-DF2's vibrations. The atoms condense by their elements' measured enthalpies of sublimation (CRC Handbook, 2000), and a compound forms from its elements in rev-vdW-DF2. It has no spin–orbit coupling, whose lowering of a heavy atom would put deposition further downhill. No rate or simulation uses it. Against the tabulated enthalpies of 12 reductions of gaseous halides and oxides by H₂, the mean absolute error was 0.46 eV (20% of the mean size) in ωB97M-V, 0.55 (23%) in ωB97M(2) and 0.35 (15%) in CCSD(T). So ωB97M-V missed our pass mark (0.5 eV and 15%). On the 26 reactions by which the slabs' methods were checked, the mean absolute error was 0.72 eV (21% of the mean size) in ωB97M-V, 0.85 (25%) in ωB97M(2) and 0.32 (9.4%) in CCSD(T). On the 3 that burn ligands, the mean absolute error was 1.68 eV (2.7% of the mean size) in ωB97M-V, 1.68 (2.7%) in ωB97M(2) and 0.32 (2.1%) in CCSD(T) (on the 1 that gave a value). No scored case had Rh or Ir.", "enthalpy_at_25_°C_eV": {"ωB97M-V": 6.87, "ωB97M(2)": 7.21}}}, "doses": [{"dose": "Ti(CH3CH(CH3)O)4", "sum": "Ti(CH3CH(CH3)O)4(g) + 2 Si* → TiSi2(s) + 4 CH3C(CH3)O(g) + 2 H2(g)", "steps": [{"step": "Ti(CH3CH(CH3)O)4(g) → Ti(CH3CH(CH3)O)4*", "rev-vdW-DF2": [-3.74, 0.0, 3.7, 3.6, 3.6], "r²SCAN+rVV10": [-4.0, 0.0, 3.7, 3.6, 3.6], "optB88-vdW": [-4.01, 0.0, 3.7, 3.6, 3.6], "RPBE": [-1.05, 0.0, 3.7, 3.6, 2.7]}, {"step": "Ti(CH3CH(CH3)O)4* → Ti(CH3CH(CH3)O)3* + CH3CH(CH3)O*", "rev-vdW-DF2": [-1.42, 0.15, 11.1, 11.4, 11.6], "r²SCAN+rVV10": [-1.41, 0.21, 10.5, 10.9, 11.2], "optB88-vdW": [-1.36, 0.17, 11.0, 11.3, 11.5], "RPBE": [-1.82, 0.02, 12.5, 12.5, 12.6], "bonds_at_the_saddle": "Ti–O 2.78 Å", "log10_prefactor": 12.8}, {"step": "Ti(CH3CH(CH3)O)3* → Ti(CH3CH(CH3)O)2* + CH3CH(CH3)O*", "rev-vdW-DF2": [0.25, 1.35, -1.8, 0.7, 2.5], "r²SCAN+rVV10": [0.28, 1.45, -2.8, -0.1, 1.8], "optB88-vdW": [0.28, 1.35, -1.8, 0.7, 2.5], "RPBE": [0.24, 1.44, -2.7, -0.1, 1.8], "bonds_at_the_saddle": "Ti–O 2.70 Å", "log10_prefactor": 12.6}, {"step": "Ti(CH3CH(CH3)O)2* → Ti(CH3CH(CH3)O)(CH3C(CH3)O)* + H*", "rev-vdW-DF2": [0.41, 0.91, 4.2, 5.6, 6.6], "r²SCAN+rVV10": [0.45, 0.96, 3.7, 5.2, 6.3], "optB88-vdW": [0.43, 0.99, 3.4, 4.9, 6.0], "RPBE": [0.55, 1.11, 2.1, 3.9, 5.2], "bonds_at_the_saddle": "C–H 1.65 Å", "log10_prefactor": 13.6}, {"step": "Ti(CH3CH(CH3)O)(CH3C(CH3)O)* → Ti(CH3CH(CH3)O)* + CH3C(CH3)O*", "rev-vdW-DF2": [1.02, 1.92, -6.4, -2.8, -0.3], "r²SCAN+rVV10": [1.15, 2.02, -7.6, -3.8, -1.1], "optB88-vdW": [1.05, 1.87, -5.9, -2.4, 0.0], "RPBE": [1.08, 1.78, -5.0, -1.6, 0.7], "bonds_at_the_saddle": "Ti–O 3.25 Å", "log10_prefactor": 14.0}, {"step": "Ti(CH3CH(CH3)O)* → Ti* + CH3CH(CH3)O*", "rev-vdW-DF2": [0.6, 0.69, 5.5, 6.8, 7.8], "r²SCAN+rVV10": [0.67, 0.76, 4.9, 6.3, 7.3], "optB88-vdW": [0.58, 0.67, 5.8, 7.1, 7.9], "RPBE": [0.51, 0.57, 6.8, 7.9, 8.6], "bonds_at_the_saddle": "Ti–O 3.16 Å", "log10_prefactor": 12.9}, {"step": "CH3CH(CH3)O* → CH3C(CH3)O* + H*", "times": "3", "rev-vdW-DF2": [0.44, 1.1, 2.9, 4.7, 5.9], "r²SCAN+rVV10": [0.49, 1.12, 2.7, 4.5, 5.8], "optB88-vdW": [0.48, 1.14, 2.5, 4.3, 5.6], "RPBE": [0.81, 1.25, 1.3, 3.4, 4.8], "bonds_at_the_saddle": "C–H 1.90 Å", "log10_prefactor": 14.3}, {"step": "CH3C(CH3)O* → CH3C(CH3)O(g)", "times": "4", "rev-vdW-DF2": [2.02, 2.02, -2.3, 1.3, 3.8], "r²SCAN+rVV10": [2.11, 2.11, -3.2, 0.6, 3.2], "optB88-vdW": [2.1, 2.1, -3.1, 0.6, 3.2], "RPBE": [0.98, 0.98, 8.8, 10.5, 11.6], "log10_prefactor": 19.1}, {"step": "2 H* → H2*", "times": "2", "rev-vdW-DF2": [0.09, 0.53, 7.7, 8.7, 9.4], "r²SCAN+rVV10": [0.08, 0.51, 8.0, 8.9, 9.5], "optB88-vdW": [0.07, 0.58, 7.2, 8.2, 9.0], "RPBE": [0.02, 0.5, 8.0, 8.9, 9.6], "bonds_at_the_saddle": "H–H 1.12 Å", "log10_prefactor": 13.3}, {"step": "H2* → H2(g)", "times": "2", "rev-vdW-DF2": [0.39, 0.39, 10.4, 10.9, 11.3], "r²SCAN+rVV10": [0.43, 0.43, 9.9, 10.5, 11.0], "optB88-vdW": [0.38, 0.38, 10.4, 11.0, 11.3], "RPBE": [0.17, 0.17, 12.7, 12.8, 12.9], "log10_prefactor": 14.3}, {"step": "Ti* → Ti(s)", "reaction_energy_eV": {"rev-vdW-DF2": -0.28, "r²SCAN+rVV10": -0.21, "optB88-vdW": -0.27, "RPBE": -0.27}}, {"step": "1/2 Ti(s) + Si* → 1/2 TiSi2(s)", "times": "2", "reaction_energy_eV": {"rev-vdW-DF2": -0.21, "r²SCAN+rVV10": -0.22, "optB88-vdW": -0.13, "RPBE": -0.18}}]}, {"dose": "SiH3N(CH3)2", "sum": "2 SiH3N(CH3)2(g) → 2 CH3NCH2(g) + 4 H2(g) + 2 Si*", "steps": [{"step": "SiH3N(CH3)2(g) → SiH3N(CH3)2*", "times": "2", "rev-vdW-DF2": [-1.84, 0.0, 5.0, 4.9, 4.9], "r²SCAN+rVV10": [-1.94, 0.0, 5.0, 4.9, 4.9], "optB88-vdW": [-1.78, 0.0, 5.0, 4.9, 4.9], "RPBE": [-0.63, 0.0, 5.0, 4.9, 4.2]}, {"step": "SiH3N(CH3)2* → SiH2N(CH3)2* + H*", "times": "2", "rev-vdW-DF2": [-0.66, 0.0, 13.0, 13.1, 13.1], "r²SCAN+rVV10": [-0.73, 0.01, 13.0, 13.1, 13.1], "optB88-vdW": [-0.63, 0.01, 13.0, 13.1, 13.1], "RPBE": [-0.65, 0.0, 13.0, 13.1, 13.1], "bonds_at_the_saddle": "Si–H 1.87 Å", "log10_prefactor": 13.1}, {"step": "SiH2N(CH3)2* → N(CH3)2* + SiH2*", "times": "2", "rev-vdW-DF2": [0.05, 0.29, 10.5, 11.0, 11.3], "r²SCAN+rVV10": [0.09, 0.33, 10.0, 10.6, 11.0], "optB88-vdW": [0.03, 0.3, 10.4, 10.9, 11.3], "RPBE": [-0.1, 0.25, 10.9, 11.3, 11.6], "bonds_at_the_saddle": "N–Si 2.43 Å", "log10_prefactor": 13.5}, {"step": "N(CH3)2* → CH3NCH2* + H*", "times": "2", "rev-vdW-DF2": [-0.03, 1.08, 1.3, 3.1, 4.3], "r²SCAN+rVV10": [-0.08, 1.05, 1.7, 3.4, 4.6], "optB88-vdW": [0.04, 1.2, 0.1, 2.1, 3.4], "RPBE": [0.3, 1.47, -2.8, -0.4, 1.4], "bonds_at_the_saddle": "C–H 1.64 Å", "log10_prefactor": 12.6}, {"step": "CH3NCH2* → CH3NCH2(g)", "times": "2", "rev-vdW-DF2": [2.22, 2.22, -4.5, -0.5, 2.2], "r²SCAN+rVV10": [2.39, 2.39, -6.3, -2.0, 0.9], "optB88-vdW": [2.22, 2.22, -4.5, -0.5, 2.2], "RPBE": [1.25, 1.25, 5.9, 8.0, 9.5], "log10_prefactor": 19.0}, {"step": "SiH2* → SiH* + H*", "times": "2", "rev-vdW-DF2": [0.02, 0.31, 10.5, 11.0, 11.4], "r²SCAN+rVV10": [0.13, 0.35, 10.1, 10.7, 11.1], "optB88-vdW": [0.03, 0.34, 10.2, 10.7, 11.2], "RPBE": [0.09, 0.32, 10.4, 10.9, 11.3], "bonds_at_the_saddle": "Si–H 2.15 Å", "log10_prefactor": 13.7}, {"step": "SiH* → Si* + H*", "times": "2", "rev-vdW-DF2": [-0.06, 0.19, 11.5, 11.9, 12.1], "r²SCAN+rVV10": [-0.04, 0.22, 11.2, 11.6, 11.8], "optB88-vdW": [-0.04, 0.22, 11.2, 11.6, 11.8], "RPBE": [-0.04, 0.19, 11.6, 11.9, 12.1], "bonds_at_the_saddle": "Si–H 1.98 Å", "log10_prefactor": 13.5}, {"step": "2 H* → H2*", "times": "4", "values": "as above"}, {"step": "H2* → H2(g)", "times": "4", "values": "as above"}]}]}, "competing_reactions": {"fastest_steps_of_each_reactant_and_ligand": {"Ti(CH3CH(CH3)O)4*": [{"step": "Ti(CH3CH(CH3)O)4* → Ti(CH3CH(CH3)O)3* + CH3CH(CH3)O*", "values": "as above"}, {"step": "Ti(CH3CH(CH3)O)4* → Ti(CH3CH(CH3)O)3(CH3C(CH3)O)* + H*", "rev-vdW-DF2": [0.19, 1.24, 1.1, 3.1, 4.6], "r²SCAN+rVV10": [0.24, 1.29, 0.6, 2.8, 4.2], "optB88-vdW": [0.26, 1.32, 0.3, 2.5, 4.0], "RPBE": [0.86, 1.54, -2.1, 0.5, 2.3], "bonds_at_the_saddle": "C–H 1.80 Å", "log10_prefactor": 14.1}, {"step": "Ti(CH3CH(CH3)O)4* → Ti(CH3CH(CH2)O)(CH3CH(CH3)O)3* + H*", "rev-vdW-DF2": [0.16, 1.36, -0.8, 1.5, 3.1], "r²SCAN+rVV10": [0.14, 1.42, -1.4, 1.0, 2.6], "optB88-vdW": [0.27, 1.48, -2.0, 0.4, 2.2], "RPBE": [0.59, 1.8, -5.5, -2.4, -0.2], "bonds_at_the_saddle": "C–H 1.66 Å", "log10_prefactor": 13.4}, {"step": "Ti(CH3CH(CH3)O)4* → Ti(CH3CH(CH3)O)4(g)", "rev-vdW-DF2": [3.74, 3.74, -17.5, -10.8, -6.0], "r²SCAN+rVV10": [4.0, 4.0, -20.4, -13.1, -8.0], "optB88-vdW": [4.01, 4.01, -20.4, -13.1, -8.0], "RPBE": [1.05, 1.05, 11.0, 12.8, 13.1], "log10_prefactor": 22.1}], "SiH3N(CH3)2*": [{"step": "SiH3N(CH3)2* → SiH2N(CH3)2* + H*", "values": "as above"}, {"step": "SiH3N(CH3)2* → N(CH3)2* + SiH3*", "rev-vdW-DF2": [-0.54, 0.11, 11.7, 11.9, 12.1], "r²SCAN+rVV10": [-0.56, 0.13, 11.5, 11.7, 11.9], "optB88-vdW": [-0.54, 0.06, 12.3, 12.4, 12.5], "RPBE": [-0.73, 0.08, 12.0, 12.2, 12.3], "bonds_at_the_saddle": "N–Si 2.18 Å", "log10_prefactor": 12.9}, {"step": "SiH3N(CH3)2* → SiH3N(CH3)2(g)", "rev-vdW-DF2": [1.84, 1.84, -0.9, 2.4, 4.7], "r²SCAN+rVV10": [1.94, 1.94, -2.0, 1.5, 4.0], "optB88-vdW": [1.78, 1.78, -0.2, 3.0, 5.2], "RPBE": [0.63, 0.63, 12.0, 13.1, 13.1], "log10_prefactor": 18.6}], "CH3CH(CH3)O*": [{"step": "CH3CH(CH3)O* → CH3CHCH3* + O*", "rev-vdW-DF2": [-0.91, 1.04, 3.0, 4.7, 6.0], "r²SCAN+rVV10": [-1.08, 0.93, 4.1, 5.6, 6.7], "optB88-vdW": [-0.9, 1.03, 3.0, 4.8, 6.0], "RPBE": [-0.53, 1.34, -0.2, 2.1, 3.7], "bonds_at_the_saddle": "C–O 2.18 Å", "log10_prefactor": 13.9}, {"step": "CH3CH(CH3)O* → CH3C(CH3)O* + H*", "values": "as above"}, {"step": "CH3CH(CH3)O* → CH3CH(CH2)O* + H*", "rev-vdW-DF2": [0.16, 1.33, -0.4, 1.7, 3.2], "r²SCAN+rVV10": [0.14, 1.4, -1.2, 1.1, 2.7], "optB88-vdW": [0.26, 1.37, -0.8, 1.4, 2.9], "RPBE": [0.55, 1.69, -4.2, -1.4, 0.5], "bonds_at_the_saddle": "C–H 1.72 Å", "log10_prefactor": 13.4}]}, "the_precursor_alone": {"about": "One dose and purge of the precursor on the clean face at 400 °C, in rev-vdW-DF2's simulation.", "gases_given_off_less_taken_up_per_nm2": {"H2(g)": 16, "CH3C(CH3)O(g)": 4.0, "Ti(CH3CH(CH3)O)4(g)": -2.1, "CH3CHCH2(g)": 0.49, "C2H2(g)": 0.045}, "left_on_each_nm2": {"C2*": 5.7, "O*": 4.3, "Si*": 2.9}, "one_of_its_routes": "TiSi2(s) + Ti(CH3CH(CH3)O)4(g) → 2 TiSi(s) + 2 CH3C(CH3)O(g) + 8 H2(g) + 3 C2* + 2 O*", "steps": [{"step": "Ti(CH3CH(CH3)O)4(g) → Ti(CH3CH(CH3)O)4*", "values": "as above"}, {"step": "Ti(CH3CH(CH3)O)4* → Ti(CH3CH(CH3)O)3* + CH3CH(CH3)O*", "values": "as above"}, {"step": "Ti(CH3CH(CH3)O)3* → Ti(CH3CH(CH3)O)2* + CH3CH(CH3)O*", "values": "as above"}, {"step": "Ti(CH3CH(CH3)O)2* → Ti(CH3CH(CH2)O)(CH3CH(CH3)O)* + H*", "rev-vdW-DF2": [0.29, 0.83, 4.9, 6.1, 7.0], "r²SCAN+rVV10": [0.32, 0.86, 4.5, 5.9, 6.8], "optB88-vdW": [0.33, 0.9, 4.1, 5.5, 6.5], "RPBE": [0.54, 0.93, 3.8, 5.3, 6.3], "bonds_at_the_saddle": "C–H 1.63 Å", "log10_prefactor": 13.4}, {"step": "Ti(CH3CH(CH2)O)(CH3CH(CH3)O)* → Ti(CH3CH(CH3)O)* + CH3CH(CH2)O*", "rev-vdW-DF2": [0.86, 1.61, -4.2, -1.2, 0.9], "r²SCAN+rVV10": [0.93, 1.76, -5.8, -2.5, -0.2], "optB88-vdW": [0.93, 1.58, -3.9, -1.0, 1.1], "RPBE": [0.84, 1.64, -4.6, -1.5, 0.6], "bonds_at_the_saddle": "Ti–O 3.86 Å", "log10_prefactor": 12.9}, {"step": "Ti(CH3CH(CH3)O)* → Ti(CH3CH(CH2)O)* + H*", "rev-vdW-DF2": [0.36, 0.6, 7.5, 8.4, 9.0], "r²SCAN+rVV10": [0.29, 0.62, 7.3, 8.2, 8.9], "optB88-vdW": [0.35, 0.64, 7.1, 8.0, 8.7], "RPBE": [0.39, 0.68, 6.6, 7.6, 8.3], "bonds_at_the_saddle": "C–H 1.49 Å", "log10_prefactor": 13.6}, {"step": "Ti(CH3CH(CH2)O)* → Ti* + CH3CH(CH2)O*", "rev-vdW-DF2": [0.4, 0.87, 2.7, 4.3, 5.5], "r²SCAN+rVV10": [0.52, 1.06, 0.7, 2.7, 4.1], "optB88-vdW": [0.49, 0.89, 2.5, 4.2, 5.4], "RPBE": [0.67, 0.99, 1.5, 3.3, 4.6], "bonds_at_the_saddle": "Ti–O 3.06 Å", "log10_prefactor": 12.0}, {"step": "CH3CH(CH2)O* → CH3CH(CH)O* + H*", "times": "2", "rev-vdW-DF2": [0.4, 0.92, 4.6, 6.1, 7.1], "r²SCAN+rVV10": [0.45, 0.99, 3.8, 5.4, 6.6], "optB88-vdW": [0.4, 0.96, 4.2, 5.7, 6.8], "RPBE": [0.51, 1.04, 3.3, 5.0, 6.2], "bonds_at_the_saddle": "C–H 1.76 Å", "log10_prefactor": 14.1}, {"step": "CH3CH(CH3)O* → CH3C(CH3)O* + H*", "times": "2", "values": "as above"}, {"step": "CH3CH(CH)O* → CH3CHCH* + O*", "times": "2", "rev-vdW-DF2": [-1.42, 0.68, 6.3, 7.6, 8.4], "r²SCAN+rVV10": [-1.52, 0.78, 5.2, 6.6, 7.7], "optB88-vdW": [-1.42, 0.64, 6.8, 7.9, 8.8], "RPBE": [-1.13, 0.69, 6.2, 7.4, 8.3], "bonds_at_the_saddle": "C–O 2.07 Å", "log10_prefactor": 13.5}, {"step": "CH3C(CH3)O* → CH3C(CH3)O(g)", "times": "2", "values": "as above"}, {"step": "CH3CHCH* → CH2CHCH* + H*", "times": "2", "rev-vdW-DF2": [0.1, 0.32, 10.4, 10.9, 11.2], "r²SCAN+rVV10": [0.14, 0.33, 10.3, 10.8, 11.1], "optB88-vdW": [0.08, 0.34, 10.2, 10.7, 11.0], "RPBE": [0.13, 0.37, 10.0, 10.5, 10.9], "bonds_at_the_saddle": "C–H 1.67 Å", "log10_prefactor": 13.7}, {"step": "CH2CHCH* → CHCHCH* + H*", "times": "2", "rev-vdW-DF2": [0.11, 0.68, 6.5, 7.5, 8.3], "r²SCAN+rVV10": [0.13, 0.68, 6.4, 7.5, 8.2], "optB88-vdW": [0.14, 0.75, 5.7, 6.9, 7.7], "RPBE": [0.28, 0.84, 4.7, 6.1, 7.0], "bonds_at_the_saddle": "C–H 1.44 Å", "log10_prefactor": 13.5}, {"step": "CHCHCH* → C2H2* + CH*", "times": "2", "rev-vdW-DF2": [0.02, 1.26, 0.6, 2.9, 4.5], "r²SCAN+rVV10": [-0.16, 1.32, 0.0, 2.3, 4.0], "optB88-vdW": [-0.07, 1.28, 0.5, 2.7, 4.3], "RPBE": [-0.02, 1.25, 0.8, 3.0, 4.5], "bonds_at_the_saddle": "C–C 1.92 Å", "log10_prefactor": 13.9}, {"step": "2 CH* → C2H2*", "rev-vdW-DF2": [0.04, 1.18, 0.7, 2.9, 4.4], "r²SCAN+rVV10": [0.25, 1.38, -1.4, 1.1, 2.9], "optB88-vdW": [0.15, 1.29, -0.4, 2.0, 3.6], "RPBE": [-0.13, 1.12, 1.4, 3.4, 4.9], "bonds_at_the_saddle": "C–C 2.20 Å", "log10_prefactor": 13.3}, {"step": "C2H2* → CHC* + H*", "times": "3", "rev-vdW-DF2": [0.58, 1.34, 1.3, 3.4, 5.0], "r²SCAN+rVV10": [0.66, 1.48, -0.3, 2.1, 3.9], "optB88-vdW": [0.64, 1.41, 0.5, 2.8, 4.5], "RPBE": [0.77, 1.52, -0.7, 1.8, 3.6], "bonds_at_the_saddle": "C–H 1.78 Å", "log10_prefactor": 15.2}, {"step": "CHC* → C2* + H*", "times": "3", "rev-vdW-DF2": [0.15, 0.93, 4.2, 5.8, 6.9], "r²SCAN+rVV10": [0.16, 0.99, 3.6, 5.3, 6.5], "optB88-vdW": [0.17, 0.98, 3.7, 5.3, 6.5], "RPBE": [0.21, 1.0, 3.5, 5.2, 6.4], "bonds_at_the_saddle": "C–H 1.62 Å", "log10_prefactor": 14.0}, {"step": "2 H* → H2*", "times": "8", "values": "as above"}, {"step": "H2* → H2(g)", "times": "8", "values": "as above"}, {"step": "Ti* → Ti(s)", "values": "as above"}, {"step": "TiSi2(s) → TiSi(s) + Si*", "times": "2", "reaction_energy_eV": {"rev-vdW-DF2": -0.51, "r²SCAN+rVV10": -0.6, "optB88-vdW": -0.61, "RPBE": -0.53}}, {"step": "1/2 Ti(s) + Si* → 1/2 TiSi2(s)", "times": "2", "values": "as above"}]}, "by_thermodynamics": {"about": "Each reactant's most favourable overall reaction by itself or with the film, whatever its rate, among the calculated solids and this network's gases, by rev-vdW-DF2's free energy at 300 °C.", "Ti(CH3CH(CH3)O)4": {"reaction": "13/3 TiSi2(s) + Ti(CH3CH(CH3)O)4(g) → 2 SiO2(s) + 20/3 SiC(s) + 16/3 TiC(s) + 14 H2(g)", "electronic energy, and free energy at 200, 300 and 400 °C with each gas at 1 bar, in eV": {"rev-vdW-DF2": [-6.44, -15.76, -17.06, -18.38], "r²SCAN+rVV10": [-7.43, -16.75, -18.05, -19.36], "optB88-vdW": [-8.14, -17.47, -18.76, -20.08], "RPBE": [-1.7, -11.02, -12.32, -13.64]}, "agreement": "The functionals agree on the sign at 300 °C, where they differ by up to 6.44 eV, or 39% of its mean size."}, "SiH3N(CH3)2": {"reaction": "TiSi2(s) + SiH3N(CH3)2(g) → 2 SiC(s) + TiN(s) + Si(s) + 9/2 H2(g)", "electronic energy, and free energy at 200, 300 and 400 °C with each gas at 1 bar, in eV": {"rev-vdW-DF2": [-2.28, -4.56, -4.89, -5.23], "r²SCAN+rVV10": [-2.39, -4.68, -5.0, -5.34], "optB88-vdW": [-2.63, -4.92, -5.25, -5.58], "RPBE": [-0.94, -3.23, -3.56, -3.9]}, "agreement": "The functionals agree on the sign at 300 °C, where they differ by up to 1.69 eV, or 36% of its mean size."}}, "decomposition_in_the_gas": {"method": "Single points in Gaussian bases in our DFT code, on PBE0-D3(BJ) structures, for the single steps that a search with the learned potential OrbMol-v2 found likeliest. Saddles have transition-state theory's rates, and bonds that break without one a ceiling, from rejoining at every collision. The rates are for 10 Pa of the vapour in 100 Pa of N2, and are forward ones alone, so less is lost where the products rejoin. Surfaces, chains and routes of several steps aren't counted, and can be far faster. Against 5 measured rates of silanes' and aluminium alkyls' eliminations at high pressure, the rates were off by a mean factor of 18.1 in ωB97M-V, 19.8 in PBE0-D3(BJ) and 86.0 in r²SCAN-D4. As free-energy barriers, in ωB97M-V, 8 differences between them of over 0.2 eV (0.68 on average) were 29% off, and 100% had the right sign. So ωB97M-V missed our pass mark (tenfold, with differences under 50% off and 85% right in sign). No transition metal's rate was checked, nor the slowing at low pressure. These rates aren't in the simulation.", "Ti(CH3CH(CH3)O)4": {"fastest_at_400_°C": "Ti(CH3CH(CH3)O)4 → TiH(CH3CH(CH3)O)3 + CH3C(CH3)O", "log10 of the calculated channels' forward rate per second at 200, 300 and 400 °C": {"ωB97M-V": [-7.2, -3.5, -0.9], "PBE0-D3(BJ)": [-8.4, -4.5, -1.8], "r²SCAN-D4": [-7.6, -3.8, -1.2], "ωB97M(2)": [-7.8, -4.0, -1.3]}}, "SiH3N(CH3)2": {"fastest_at_400_°C": "SiH3N(CH3)2 → SiHN(CH3)2 + H2", "log10 of the calculated channels' forward rate per second at 200, 300 and 400 °C": {"ωB97M-V": [-14.8, -9.8, -6.3], "PBE0-D3(BJ)": [-13.4, -8.7, -5.3], "r²SCAN-D4": [-12.9, -8.3, -4.9], "ωB97M(2)": [-15.8, -10.6, -7.0], "CCSD(T)": [-15.0, -10.0, -6.5]}}}}, "simulated_growth": {"about": "Simulated every 25 °C. Growth is the metal's atoms a nm² in the last cycle, and counts from 0.15. It's unlimited, as in chemical vapour deposition, if it's over 30 or if a dose of the precursor by itself still deposits over a quarter as much after 200 to 1,900 s of it, on the shared steps, which lack any traps or routes that this cycle's add. That deposit may then still be changing, by tenfold or more. What one reactant deposits otherwise is named at about that share, and etching is a net loss of the metal. Such rates assume an endless supply of gas. Self-limited growth needn't be saturated, since the cycle may clear the residues that stop a reactant by itself. A window is where growth is self-limited, the metal's share of the deposit is within 9 at.% of the film's, the precursor doesn't go on depositing with its residues, and no foreign solid is named. One is named only if it's favoured at the end of every dose (in unlimited growth, of the precursor's), among the elements and the incomplete set of compounds, nearly all binary, that were calculated. The face also has to hold over one atom a nm² of each of its foreign elements, even if only in whole ligands, so a solid may be favoured within a window too. Of several, the one that gains most for each of its atoms is named, though another may be more stable. All four functionals put every checked deposition from a halide, a carbonyl or RuO4 too far uphill, by about half of its enthalpy's mean size, so a lack of growth, or etching, may be false even where they agree.", "doubt": "Any metal from the precursor by itself grows at this compound face's rates, though it would soon cover the face, so such growth may be false. The precursor's carbon has no sink in the model's main runs, so any that stays shuts the face, and limits the growth by assumption. A lack of deposition by the precursor alone, or a window's upper end, is therefore no sign that it's stable. In the other limit, if its carbon can also become graphite with no barrier, which may be too easy, the precursor alone first goes on depositing at 300 °C in rev-vdW-DF2. Only bare C atoms and chains become graphite, so any other fragments can jam the face, and delay that by over 100 K. Near or below the simulated amounts of Si*, DFT's layers rebuild the face or react, so their saturation is unsure, and a real face may go on reacting.", "rev-vdW-DF2": {"°C": [100, 150, 200, 250, 300, 350, 400], "Ti in a cycle": [0, 0, 0, 0, 0, 0, 0], "Si in a cycle": [0, 0, 0, 0.007, 0, 0, 0], "Ti from the precursor alone, with no sink for its carbon": [0, 0, 0, 0.013, 0, 0, 0], "Ti from the precursor alone, if its residues can form solids, and its carbon graphite, with no barrier": [0, 0, 0, 0.02, 0.19, 0.025, 12], "still_changing_in_the_last_cycle": "250, 475 to 500 and 575 °C", "C left in broken ligands by its first dose": [4.1, 4.2, 0.45, 4.7, 11, 11], "at_400_°C_where_the_cycles_give_no_growth": {"left_on_each_nm2": {"Si*": 15, "C2*": 6.0, "O*": 4.2}, "most_limiting_step": "C* + O* → CO*, in the dose and purge of SiH3N(CH3)2. Its barrier on the bare face is 2.01 eV. Made ten times faster both ways, it raises the growth a few cycles later from 0.0004 to 0.0039, the most of 1 tried that pile up no residue. Over the last 20 of 200 more cycles the mean growth is 0.0029 with that haste, and 0.00043 without."}}, "r²SCAN+rVV10": {"°C": [100, 150, 200, 250, 300, 350, 400], "Ti in a cycle": [0, 0, 0, 0, 0, 0, 0], "Si in a cycle": [0, 0, 0, 0, 0, 0, 0], "Ti from the precursor alone, with no sink for its carbon": [0, 0, 0, 0, 0.016, 0, 0], "Ti from the precursor alone, if its residues can form solids, and its carbon graphite, with no barrier": [0, 0, 0, 0, 0.026, 0.14, 0.03], "still_changing_in_the_last_cycle": "300 and 575 °C", "C left in broken ligands by its first dose": [4.2, 4.1, 3.5, 1.5, 5.8, 7.4, 11], "at_400_°C_where_the_cycles_give_no_growth": {"left_on_each_nm2": {"Si*": 14, "C2*": 5.9, "O*": 4.6}}}, "optB88-vdW": {"°C": [100, 150, 200, 250, 300, 350, 400], "Ti in a cycle": [0, 0, 0, 0, 0, 0, 0], "Si in a cycle": [0, 0, 0, 0, 0, 0, 0], "Ti from the precursor alone, with no sink for its carbon": [0, 0, 0, 0.02, 0, 0, 0], "Ti from the precursor alone, if its residues can form solids, and its carbon graphite, with no barrier": [0, 0, 0, 0.035, 0.65, 3.4, 21], "still_changing_in_the_last_cycle": "250 and 475 °C", "C left in broken ligands by its first dose": [4.2, 4.2, 0.44, 4.6, 9.1, 11, 12], "at_400_°C_where_the_cycles_give_no_growth": {"left_on_each_nm2": {"Si*": 14, "C2*": 5.8, "O*": 4.7}}}, "RPBE": {"°C": [100, 150, 200, 250, 300, 350, 400], "Ti in a cycle": [0, 0, 0.051, 0.1, 0, 0, 0], "Si in a cycle": [0, 0, 0.1, 0.2, 0, 0, 0], "Ti from the precursor alone, with no sink for its carbon": [0, 0, 0.017, 0, 0, 0, 0], "the same if its residues can form solids": [0, 0, 0.017, 0.0052, 0.45, 3.7], "Ti from the precursor alone, if its residues can form solids, and its carbon graphite, with no barrier": [0, 0, 0.017, 0.46, 2.9, 13, 45], "still_changing_in_the_last_cycle": "225 to 275 and 500 to 550 °C", "earlier_cycles_that_did_grow_where_the_last_doesn't,_if_ten_or_more": {"250 °C": 86, "275 °C": 41, "300 °C": 25, "325 °C": 13}, "C left in broken ligands by its first dose": [0, 0, 0.019, 0.037, 0.13, 1.0, 1.6], "at_200_°C_where_the_cycles_give_no_growth": {"left_on_each_nm2": {"Si*": 14, "Ti(CH3CH(CH3)O)3*": 1.3, "O*": 0.097, "C2*": 0.051}, "most_limiting_step": "Ti(CH3CH(CH3)O)3* → Ti(CH3CH(CH3)O)2* + CH3CH(CH3)O*, in the dose and purge of SiH3N(CH3)2. Its barrier on the bare face is 1.44 eV. Made ten times faster both ways, it raises the growth a few cycles later from 0.05 to 0.42, the most of 16 tried that pile up no residue. Over the last 20 of 200 more cycles the mean growth is 0.23 with that haste, and 0.046 without."}}, "rev-vdW-DF2, if every adsorbate crowds every other": {"50 to 75 °C": "no growth of TiSi2", "100 to 250 °C": "no growth of TiSi2, with solid SiC favoured", "275 to 575 °C": "no growth of TiSi2, with solid SiO2 favoured", "600 to 650 °C": "no growth of TiSi2"}}, "one_simulated_cycle": {"about": "Cycle 100 of rev-vdW-DF2's simulation at 400 °C, on each nm². Only the largest amounts are given.", "doses": [{"dose": "Ti(CH3CH(CH3)O)4", "gases_given_off_less_taken_up": {}, "left_after_its_purge": {"Si*": 15, "C2*": 6.0, "O*": 4.2}, "change_in_solids": {}}, {"dose": "SiH3N(CH3)2", "gases_given_off_less_taken_up": {}, "left_after_its_purge": {"Si*": 15, "C2*": 6.0, "O*": 4.2}, "change_in_solids": {}}]}, "simulated_window_up_to_400_°C": {"rev-vdW-DF2": "none", "r²SCAN+rVV10": "none", "optB88-vdW": "none", "RPBE": "none", "agreement": "No functional has one.", "rev-vdW-DF2, if every adsorbate crowds every other": "none", "self-limited growth, without the window's other conditions": {"rev-vdW-DF2": "none", "r²SCAN+rVV10": "none", "optB88-vdW": "none", "RPBE": "225 °C"}}}